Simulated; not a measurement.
{"formula": "Ag2TeSe2S", "space_group": "Cc", "property": "effective masses", "method": {"name": "r²SCAN+rVV10 without spin–orbit coupling or phonons, as the bare bands' conductivity masses, averaged over each edge's carriers at 300 K", "program": "The DFT code and BoltzTraP2 26.3.1"}, "notes": ["A carrier's mass is the harmonic mean over directions.", "The distance to the next band is the least at one k-point, among the states within 0.1 eV of the edge.", "Spin–orbit coupling on its heavy atoms can change the masses markedly.", "The remaining notes are on the crystal's structure and ground state.", "r²SCAN+rVV10 puts Cu's and Ag's filled d levels too high, so such a compound's gap is typically 0.6 to 1.1 eV too narrow, and can close."], "caution": "Some of these results are doubtful; see the notes after them.", "values": {"electron_mass_mₑ": 0.42, "electron_masses_by_direction_mₑ": {"at 15° from the normal to the bc plane": 0.28, "along b": 0.38, "at 15° from c": 1.1}, "electron_density_of_states_mass_mₑ": 0.57, "effective_density_of_conduction_states_at_300_K_per_cm3": 1.1e+19, "conduction_bottom_at": "Γ", "distance_to_the_next_conduction_band_eV": 0.42, "hole_mass_mₑ": 0.58, "hole_masses_by_direction_mₑ": {"along b": 0.3, "at 13° from [101]": 0.94, "at 9° from [10−1]": 1.3}, "hole_density_of_states_mass_mₑ": 0.76, "effective_density_of_valence_states_at_300_K_per_cm3": 1.7e+19, "valence_top_at": "Γ", "distance_to_the_next_valence_band_eV": 0.04}, "structure": {"cell": {"a": 6.983, "b": 11.809, "c": 7.485, "beta": 113.1}, "sites": [["Ag", "4a", 0, 0.0753, 0], ["Ag", "4a", 0.0238, 0.2635, 0.5099], ["Te", "4a", 0.4996, 0.0958, 0.4971], ["Se", "4a", 0.2488, 0.3889, 0.8168], ["Se", "4a", 0.2507, 0.0569, 0.7851], ["S", "4a", 0.2896, 0.2554, 0.3453]], "relaxed_in": "r²SCAN+rVV10", "starting_structure": "a calculated one from the Open Quantum Materials Database"}, "ground_state": {"method": "r²SCAN+rVV10", "program": "dft", "energy_above_hull_meV_per_atom": 3, "magnetic_order": "none"}, "notes_on_the_results": {"notes": ["The gap of these bands, 0.74 eV, is well under HSE06's with spin–orbit coupling, 1.25, so a light band's mass is probably too light.", "The remaining notes are on the crystal's structure and ground state.", "The crystal's relaxation moved far from the starting structure."], "on_the_method": {"known_error": "These bands' gap is far from HSE06's, which our tests don't cover, and a light band's mass can then be off by a factor of two or more."}}, "run_times": {"this_property": ["r²SCAN+rVV10 single point with band energies, 6 runs (12 atoms, 84 k-points): from 16 s (bands at 63 k-points) to 53 s (bands at 320 k-points) on 16 vCPUs (AMD EPYC), summing to 3.6 min.", "BoltzTraP2, band interpolation and Boltzmann transport (12 atoms, 4 bands, 696 irreducible k-points): 27 s on 4 vCPUs (AMD EPYC).", "Together these used 60 vCPU-minutes."]}}